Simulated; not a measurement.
{"formula": "LiCl·H2O", "space_group": "Cmcm", "property": "point defect", "of": {"defect": "S on Cl's site"}, "method": {"name": "r²SCAN supercell at one k-point, searched from several starting structures in PBEsol, corrected for its size, and set against HSE06's band edges", "program": "VASP 6.6.1, with our DFT code for the band edges and the permittivity, and pydefect 0.10.1 for the correction", "known_error": "Twenty-four acceptors' levels were 0.26 eV from measured ones on average, and mostly too deep; formation energies were 0.5 eV off for Schottky and Frenkel pairs, nearly all in halides, and a like calculation of neutral oxygen vacancies was 0.8 eV off."}, "notes": ["Charges from +3 to −1 were calculated, in a supercell of 80 atoms whose images lie 10.7 Å apart. There, at one mean-value k-point, away from Γ, VASP relaxed 17 defect structures with PBEsol, and then, with r²SCAN, the best at each charge that the defect held. A relaxation stops, often at its first step in the second functional, once it is predicted to gain under 4 meV more in the first or 8 meV in the second, and that gain is counted. One that runs out of steps may have up to 50 meV left. The size correction (after Kumagai and Oba) uses a static permittivity of 8.6 to 9.5 by axis.", "Only the nearest neighbours are listed, so longer bonds may be left out.", "The remaining notes are on the crystal's structure and ground state.", "The gap in r²SCAN is typically 20 to 30% too narrow, by our tests."], "caution": "Some of these results are doubtful; see the notes after them.", "structure": {"cell": {"a": 7.592, "b": 7.681, "c": 7.591}, "sites": [["Li", "4a", 0, 0, 0], ["Li", "4c", 0, 0.3197, 0.25], ["O", "8f", 0, 0.2652, 0.507], ["H", "16h", 0.1004, 0.3147, 0.5705], ["Cl", "8g", 0.2389, 0.0248, 0.25]], "relaxed_in": "r²SCAN", "starting_structure": "a measured one from the Crystallography Open Database"}, "values": {"stable_charges": null, "transition_levels": null, "formation_energy_with_fermi_level_at_valence_band_top_eV": null, "formation_energy_with_fermi_level_in_mid_gap_eV": null}, "ground_state": {"method": "r²SCAN", "program": "our DFT code", "energy_above_hull_meV_per_atom": 0, "magnetic_order": "none"}, "notes_on_the_results": {"notes": ["The band edges are HSE06's, by our DFT code, 6.9 eV apart. Aligned by the mean electrostatic potential, HSE06's valence-band top lies 0.59 eV below r²SCAN's, and its conduction-band bottom 0.20 eV above r²SCAN's, whose gap is 6.15 eV with the supercell's settings. Unless it is said below, a deep level stays put while those edges move, so its depth changes by that edge's shift.", "The defect's levels aren't settled, since at a charge of +3 the whole cell rearranged. Started from the same rearrangement, the perfect supercell gains nothing that matters in PBEsol, so the rearrangement is the defect's own, and reaches too far for this cell.", "The study goes on without counting those runs of the defect, so none of the numbers below is settled. As the Fermi level rises through the gap, the defect's charge goes from +2 to +1, then 0, then −1. (+2/+1) lies 0.95 eV above the valence-band top and 6.00 eV below the conduction-band bottom. (+1/0) lies 2.00 eV above the valence-band top and 4.94 eV below the conduction-band bottom. (0/−1) lies 2.79 eV above the valence-band top and 4.16 eV below the conduction-band bottom. A missing state could only deepen the acceptor level.", "At a charge of −1, it has 2 H at 1.99 Å and 4 Li at 2.39 to 2.47 Å, where Cl had 2 H at 2.21 Å and 4 Li at 2.53 to 2.90 Å. At a charge of 0, with one unpaired electron and 85% of the atoms' spin on one S, it has 2 H at 2.17 Å and 4 Li at 2.60 to 2.91 Å, where Cl had 2 H at 2.21 Å and 4 Li at 2.53 to 2.90 Å. At a charge of +1, it has 1 Cl at 2.07 Å, 2 H at 2.41 Å and 2 Li at 2.74 Å, where Cl had 2 H at 2.21 Å and 4 Li at 2.53 to 2.90 Å (of which 2 Li are now 2.82 to 3.35 Å away), and lies 0.4 Å off the site, and one Cl atom has moved 1.3 Å towards the defect's site. At a charge of +2, with one unpaired electron and 64% of the atoms' spin on one S, it has 1 Cl at 2.02 Å and 1 Li at 2.68 Å, where Cl had 2 H at 2.21 Å and 4 Li at 2.53 to 2.90 Å (of which 3 Li are now 2.96 to 3.83 Å away and 2 H are now 2.88 to 3.03 Å away), and lies 0.9 Å off the site, and one Cl atom has moved 0.9 Å towards the defect's site.", "Formation energy, not settled: 2.56 eV with the Fermi level in mid-gap (0.30 eV at the valence-band top and −0.91 eV at the conduction-band bottom), under the conditions of growth that favour the defect most, with chemical potentials, counted from the elements at 0 K, of −1.16 eV for S and −1.20 eV for Cl, in equilibrium with Cl₂ gas at 1000 K and 1 bar, H₂ gas at 1000 K and 1 bar, solid LiCl from the Materials Project and solid Li₂SO₄ from the Materials Project. Where the energy is below zero, the defect would form until it had moved the Fermi level.", "At a charge of 0 the defect can capture an electron from the conduction-band bottom, which frees 4.16 eV. Its luminescence isn't settled, since its levels aren't, so these numbers are only for information. The atoms then move, by 3.1 amu^½ Å in mass-weighted distance, and give 1.36 eV to phonons, so the emission peaks at 2.80 eV. Of that relaxation, 0.58 eV is the correction for the cell's size, mostly for the ions' polarisation beyond it. The motion and its forces are only those within the cell. By the forces that set off that motion, the phonons' mean energy is 110 meV, and so the Huang–Rhys factor is 12. That makes the band 0.91 eV wide at half its height in the cold, and 0.92 eV at 300 K. The two states' parabolas cross 1.4 eV up, which is the classical barrier to capture without light. Any error in HSE06's gap passes into these energies.", "At a charge of +3 at least one starting structure didn't settle, or rearranged the whole cell, and is left out.", "These further numbers aren't settled. Another state at a charge of +3 isn't counted, since the whole cell rearranged. If it is counted, then by r²SCAN's own states, at +3, +2, +1, 0 and −1, (+3/+2) lies 0.92 eV above the valence-band top."]}, "run_times": {"this_property": ["Our DFT code, r²SCAN single point (20 atoms, 36 k-points): 7 s on 4 vCPUs (AMD EPYC).", "Our DFT code, HSE06 single point with band energies (20 atoms, 32 k-points, bands at 1 k-point): 22 s on 16 vCPUs (AMD EPYC).", "Our DFT code, r²SCAN single point with band energies (20 atoms, 108 k-points, bands at 4 k-points): 10 s on 4 vCPUs (AMD EPYC).", "Our DFT code, r²SCAN DFPT Γ-point phonons, permittivity and Born charges with their ground state (20 atoms, 36 k-points, further k-points of its own for the field's response): 22 s on 16 vCPUs (AMD EPYC).", "pydefect, finite-size charge corrections, 21 runs: 2 to 3 s each on 4 vCPUs, summing to 54 s.", "Its runs, timed or not, include those on the perfect crystal, and any on an element, but not those behind its hull of competing phases."]}}